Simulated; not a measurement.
{"formula": "C9H8MnO6", "space_group": "P2_1", "property": "band gap", "method": {"name": "HSE06, without phonons or spin–orbit coupling", "program": "dft", "known_error": "In our tests on eight chalcogenides of divalent manganese, HSE06 missed the measured gap by 0.3 eV on average, and was about 1 eV too narrow in the one oxide."}, "notes": ["Whether the gap is direct is judged in the zone of the magnetic cell, which is twice as large as the crystal's primitive cell and folds its bands.", "Excitations within a partly filled d shell can absorb light far below this gap.", "The remaining notes are on the crystal's structure and ground state.", "r²SCAN+rVV10 can choose the wrong magnetic order, or give one to a crystal that really has none."], "values": {"band_gap_eV": 3.91, "gap_type": "direct", "least_direct_gap_eV": 3.91}, "structure": {"cell": {"a": 5.068, "b": 9.323, "c": 9.577, "beta": 87.67}, "sites": [["Mn", "2a", 0.2191, 0.0066, 0.4474], ["H", "2a", 0.0286, 0.7923, 0.6107], ["H", "2a", 0.1215, 0.6836, 0.033], ["H", "2a", 0.2197, 0.3625, 0.4519], ["H", "2a", 0.1715, 0.6187, 0.2742], ["H", "2a", 0.1629, 0.2213, 0.1626], ["H", "2a", 0.4061, 0.7127, 0.1648], ["H", "2a", 0.4367, 0.0571, 0.0643], ["H", "2a", 0.4879, 0.9081, 0.8493], ["C", "2a", 0.0219, 0.2692, 0.9603], ["C", "2a", 0.0423, 0.3576, 0.8428], ["C", "2a", 0.1856, 0.2894, 0.0713], ["C", "2a", 0.239, 0.4644, 0.8343], ["C", "2a", 0.2863, 0.5657, 0.7151], ["C", "2a", 0.289, 0.7169, 0.2632], ["C", "2a", 0.3819, 0.3935, 0.0647], ["C", "2a", 0.4089, 0.4771, 0.9455], ["C", "2a", 0.4852, 0.7247, 0.3778], ["O", "2a", 0.046, 0.385, 0.4151], ["O", "2a", 0.095, 0.6051, 0.6415], ["O", "2a", 0.1204, 0.8403, 0.2668], ["O", "2a", 0.3633, 0.1188, 0.6165], ["O", "2a", 0.5167, 0.6127, 0.6943], ["O", "2a", 0.5077, 0.3344, 0.5453]], "relaxed_in": "r²SCAN+rVV10", "starting_structure": "a measured one from the Crystallography Open Database"}, "ground_state": {"method": "r²SCAN+rVV10", "program": "dft", "energy_above_hull_meV_per_atom": 181, "band_gap_eV": 2.33, "magnetic_order": "antiferromagnetic"}, "notes_on_the_results": {"notes": ["The remaining notes are on the crystal's structure and ground state.", "Its volume ends 8% smaller than in the measured structure from which it began. The calculation leaves out thermal and zero-point expansion."]}, "run_times": {"this_property": ["HSE06 single point with band energies (96 atoms, 8 k-points, bands at 4 k-points, spin-polarised): 1.9 min on 32 vCPUs (AMD EPYC)."]}}